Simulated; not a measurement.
{"formula": "LiPaN2", "space_group": "I4_1/amd", "property": "refractive index and optical absorption", "method": {"name": "r²SCAN by independent particles, moved to HSE06's gap, without excitons, local fields, phonons or spin–orbit coupling", "program": "dft", "known_error": "In our tests on 54 crystals with direct gaps over 1.2 eV, it missed the refractive index measured below the gap by 3% on average, while Abbe numbers were about a quarter too high, and absorption near the edge was often only half the measured."}, "notes": ["If p, d or f levels of Pa form a band edge, spin–orbit coupling mixes them, which can brighten a weak or forbidden transition, though not one that parity forbids. r²SCAN misplaces the f levels of Pa, so the transitions from or to them are unreliable.", "The onsets share the error of HSE06's gap. In our three tests on gaps that end in an empty f level, HSE06 without spin–orbit coupling lay 0 to 1.1 eV above the measured optical gap.", "The remaining notes are on the crystal's structure and ground state.", "Few compounds of Pa have been made, so a missing competing phase is likelier than usual.", "The gap in r²SCAN is typically 20 to 30% too narrow, by our tests.", "With spin–orbit coupling a gap in r²SCAN is usually too narrow, so it needn't be nearer the real one than the gap without."], "caution": "Some of these results are doubtful; see the notes after them.", "values": {"refractive_index_at_long_wavelengths": 2.59, "electronic_permittivity": 6.71, "refractive_index_at_589_nm": 2.75, "refractive_index_at_589_nm_by_polarisation": {"across c": 2.73, "along c": 2.8}, "birefringence_at_long_wavelengths": 0.036, "birefringence_at_589_nm": 0.076, "abbe_number": 12, "onset_of_direct_absorption_at_1_per_μm_eV": 3.03, "onset_above_band_gap_eV": 0.1, "onset_of_direct_absorption_at_10_per_μm_eV": 3.35, "direct_absorption_at_589_nm_per_μm": 0, "efficiency_of_an_ideal_solar_cell_0.5_μm_thick_by_direct_absorption_percent": 4.3}, "structure": {"origin_choice": 2, "cell": {"a": 4.413, "c": 11.441}, "sites": [["Li", "4a", 0, 0.75, 0.125], ["Pa", "4b", 0, 0.25, 0.375], ["N", "8e", 0, 0.25, 0.1682]], "relaxed_in": "r²SCAN", "starting_structure": "a calculated one from the Alexandria database"}, "ground_state": {"method": "r²SCAN", "program": "dft", "energy_above_hull_meV_per_atom": 0, "magnetic_order": "none"}, "notes_on_the_results": {"notes": ["Every transition is moved up by 0.90 eV, which makes the least direct gap 2.93 eV, as in HSE06. That is also its band gap.", "The transition across r²SCAN's least direct gap, at Γ, is weak: its Kane energy 2|p|²/m is 0.28 eV, as a mean over polarisations (0.41 across c and 0.00 along c). That is summed over the 2 transitions within about 0.03 eV of the lowest. The first transition at that point whose mean Kane energy is 1 eV or more lies 1.77 eV higher.", "The polarisations' onsets lie close together: their spread, from where one reaches 1 per μm to where all do, is 0.08 eV.", "Up to 10 eV, the mean ε₂, smoothed by 0.1 eV, has peaks of 9.8 at 4.4 eV and 10 at 5.1 eV.", "Sunlight (AM1.5G) offers 2.3 mA/cm² above the band gap of 2.93 eV, of which a film 500 nm thick on a mirror, with no reflection at its front, absorbs 1.8. With only the radiative loss of a perfect absorber with that gap, a film's efficiency would be 4.3%.", "Spin–orbit coupling, which is left out, narrows the least direct gap by 0.49 eV, and may move the onsets by as much. The Abbe number would be lower, with the edge so near to blue light. A solar cell's efficiency could be far from this one."]}, "run_times": {"this_property": ["HSE06 single point with band energies (8 atoms, 75 k-points, bands at 3 k-points): 25 s on 16 vCPUs (AMD EPYC).", "r²SCAN single point with independent-particle optics (8 atoms, 147 k-points, 75 bands, k·p interpolation between the k-points): 28 s on 4 vCPUs (AMD EPYC).", "r²SCAN single point with independent-particle optics (8 atoms, 147 k-points, 1 k-point for the optics, 37 empty bands): 6 s on 4 vCPUs (AMD EPYC).", "Together these used 8.9 vCPU-minutes."]}}